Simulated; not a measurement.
{"formula": "Ta12MoO33", "space_group": "C2", "property": "electronic permittivity and Born charges", "method": {"name": "HSE06 perturbation theory, with the ions held, on the structure from r²SCAN", "program": "dft", "known_error": "In our tests of HSE06 on 19 crystals without moments, the electronic permittivity was typically 2% from the measured one, and at worst 35% too low."}, "notes": ["The indices and the reflectance, at normal incidence, hold well below the gap and above the vibrations, and the polarisability is by Clausius and Mossotti's relation. A single permittivity is a mean over directions, and the single index and the reflectance follow from the mean electronic permittivity. The principal indices are listed lowest first, and the birefringence is their spread.", "Tensors have x along a and y in the plane of a and b, and a Born tensor is that of the atom at its site's listed position, with a row for each direction of the field. An element's sites are numbered in the structure's order.", "The structure's stability wasn't tested in HSE06.", "The values leave out spin–orbit coupling.", "The remaining notes are on the crystal's structure and ground state.", "The gap in r²SCAN is typically 20 to 30% too narrow, by our tests."], "structure": {"cell": {"a": 22.381, "b": 3.821, "c": 17.799, "beta": 123.43}, "sites": [["Ta", "4c", 0.035, 0.0015, 0.2862], ["Ta", "4c", 0.0831, 0, 0.6192], ["Ta", "4c", 0.1305, 0.504, 0.2322], ["Ta", "4c", 0.1337, 0.9953, 0.955], ["Ta", "4c", 0.2016, 0.0007, 0.5263], ["Ta", "4c", 0.2474, 0.4982, 0.1372], ["Mo", "2a", 0, 0.2481, 0], ["O", "2b", 0, -0.0002, 0.5], ["O", "4c", 0.0241, 0.0008, 0.6738], ["O", "4c", 0.0337, 0.5005, 0.0982], ["O", "4c", 0.049, -0.0001, 0.8442], ["O", "4c", 0.0504, 0.5015, 0.2696], ["O", "4c", 0.0719, 0.999, 0.0135], ["O", "4c", 0.0898, 0.5, 0.6311], ["O", "4c", 0.1058, 0.002, 0.2307], ["O", "4c", 0.1225, 0.0011, 0.4029], ["O", "4c", 0.1472, 0.0004, 0.5739], ["O", "4c", 0.1492, 0.4976, 0.9905], ["O", "4c", 0.1751, -0.0009, 0.7498], ["O", "4c", 0.1786, 0.4992, 0.1748], ["O", "4c", 0.1969, -0.0015, 0.9183], ["O", "4c", 0.2074, 0.501, 0.3491], ["O", "4c", 0.2218, 0.5008, 0.5189], ["O", "4c", 0.2233, -0.0019, 0.1013]], "relaxed_in": "r²SCAN", "starting_structure": "a calculated one from the Materials Project"}, "values": {"electronic_permittivity": 4.22, "refractive_index": 2.06, "principal_refractive_indices": [2.029, 2.056, 2.08], "birefringence": 0.052, "reflectance_below_the_gap": 0.119, "electronic_polarisability_Å3_per_formula_unit": 78.5, "electronic_permittivity_tensor": [[4.24, 0, 0.04], [0, 4.11, 0], [0.04, 0, 4.31]], "born_charges_e": [{"site": "Ta1", "mean": 7.0, "tensor": [[6.76, 0.01, 0.76], [-0.16, 6.32, -0.08], [0.78, 0, 7.9]]}, {"site": "Ta2", "mean": 8.44, "tensor": [[8.02, 0, -0.17], [0, 9.4, 0.06], [0.12, 0, 7.9]]}, {"site": "Ta3", "mean": 6.77, "tensor": [[6.17, -0.1, -0.35], [0.25, 6.44, 0.39], [-0.05, -0.02, 7.7]]}, {"site": "Ta4", "mean": 6.9, "tensor": [[7.85, 0.03, 0.02], [-0.39, 6.57, 0.26], [0.26, -0.1, 6.27]]}, {"site": "Ta5", "mean": 7.14, "tensor": [[6.68, 0, 0.32], [-0.05, 6.56, -0.02], [0.66, 0, 8.16]]}, {"site": "Ta6", "mean": 6.92, "tensor": [[7.94, 0, -0.69], [0.1, 6.31, -0.2], [-0.65, 0.01, 6.52]]}, {"site": "Mo", "mean": 4.8, "tensor": [[5.08, 0, 0.79], [0, 4.3, 0], [-0.81, 0, 5.03]]}, {"site": "O1", "mean": -2.97, "tensor": [[-1.98, 0, -1.72], [0, -1.17, 0], [-1.74, 0, -5.75]]}, {"site": "O2", "mean": -2.68, "tensor": [[-5.25, 0.01, 1.56], [-0.04, -1.0, -0.01], [1.47, 0, -1.79]]}, {"site": "O3", "mean": -2.11, "tensor": [[-0.81, -0.1, -0.55], [0.02, -1.47, -0.96], [-0.33, -1.23, -4.06]]}, {"site": "O4", "mean": -2.76, "tensor": [[-1.97, 0.03, -1.88], [-0.06, -1.03, -0.21], [-1.74, 0.04, -5.28]]}, {"site": "O5", "mean": -2.85, "tensor": [[-2.3, 0, 0.27], [0.06, -4.76, -0.04], [0.35, 0, -1.48]]}, {"site": "O6", "mean": -2.15, "tensor": [[-4.14, 1.22, 0.38], [0.97, -1.48, 0], [0.58, -0.1, -0.84]]}, {"site": "O7", "mean": -3.33, "tensor": [[-1.4, 0, 0.05], [0, -7.26, -0.01], [0, 0, -1.33]]}, {"site": "O8", "mean": -2.86, "tensor": [[-2.23, 0.06, 0.29], [0.04, -4.88, -0.05], [0.29, 0.04, -1.47]]}, {"site": "O9", "mean": -2.95, "tensor": [[-1.75, 0, -1.71], [0.02, -1.22, 0.02], [-1.85, 0, -5.87]]}, {"site": "O10", "mean": -2.75, "tensor": [[-5.43, 0, 1.7], [0.04, -1.0, -0.02], [1.49, 0, -1.84]]}, {"site": "O11", "mean": -2.9, "tensor": [[-1.49, -0.04, -0.26], [0.05, -4.99, 0.04], [-0.25, 0.07, -2.23]]}, {"site": "O12", "mean": -2.57, "tensor": [[-1.77, 0, -1.32], [-0.01, -0.97, -0.08], [-1.46, 0.01, -4.97]]}, {"site": "O13", "mean": -2.76, "tensor": [[-5.29, 0.04, 1.74], [-0.22, -1.03, 0.06], [1.87, -0.03, -1.96]]}, {"site": "O14", "mean": -2.85, "tensor": [[-5.79, -0.04, 1.73], [0.11, -1.17, -0.06], [1.47, 0.01, -1.58]]}, {"site": "O15", "mean": -2.78, "tensor": [[-1.57, 0.01, -1.36], [-0.05, -1.15, -0.1], [-1.7, 0.04, -5.62]]}, {"site": "O16", "mean": -2.91, "tensor": [[-2.3, 0, 0.24], [0, -4.96, 0], [0.19, 0, -1.46]]}, {"site": "O17", "mean": -2.87, "tensor": [[-1.5, 0, -0.31], [0.03, -4.77, 0.06], [-0.23, 0, -2.34]]}]}, "ground_state": {"method": "r²SCAN", "program": "dft", "energy_above_hull_meV_per_atom": 0, "magnetic_order": "none"}, "run_times": {"this_property": ["HSE06 single point (46 atoms, 5 k-points): 34 s on 16 vCPUs (AMD EPYC).", "HSE06 DFPT permittivity and Born charges with their ground state (46 atoms, 5 k-points, further k-points of its own for the field's response): 3.2 min on 32 vCPUs (AMD EPYC).", "Together these used 1.8 vCPU-hours."]}}